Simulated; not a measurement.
{"formula": "KNa2PuO5", "space_group": "Immm", "property": "refractive index and optical absorption", "method": {"name": "r²SCAN by independent particles, moved to HSE06's gap, without excitons, local fields, phonons or spin–orbit coupling", "program": "dft", "known_error": "We have no test on magnets, and in our tests on 54 other crystals with direct gaps over 1.2 eV, it missed the refractive index measured below the gap by 3% on average."}, "notes": ["In a magnet one shift for all transitions is crude, and those within an ion's own shell, which colour many such crystals, are missing. With Pu, spin–orbit coupling could lower the edge by anything from almost nothing to about 1.2 eV, and no value from this spectrum is corrected for that. If p, d or f levels of Pu form a band edge, spin–orbit coupling mixes them, which can brighten a weak or forbidden transition, though not one that parity forbids, and can shrink the spread between polarisations. r²SCAN misplaces the f levels of Pu, so the transitions from or to them are unreliable.", "Spin–orbit coupling, which is left out, splits a partly filled f shell, and may change the gap and this spectrum markedly.", "The onsets share the error of HSE06's gap. We have no test on such magnets, and in our tests on four magnetic dioxides of actinides HSE06 missed the measured gap by 0.3 eV on average.", "The remaining notes are on the crystal's structure and ground state.", "A partly filled 5f shell has several states in r²SCAN, and a calculation can end in one that is up to 0.1 eV per atom above the lowest, with another gap and another ranking of the magnetic orders.", "r²SCAN puts the filled 5f levels of plutonium too high and the empty ones too low, so the real gap may be much wider than r²SCAN's, as it was by 1.5 to 2 eV in our tests of three dioxides.", "With spin–orbit coupling a gap in r²SCAN is usually too narrow, so it needn't be nearer the real one than the gap without.", "r²SCAN can choose the wrong magnetic order, or give one to a crystal that really has none."], "caution": "The crystal's structure or ground state is in some doubt; see the notes after the results.", "structure": {"cell": {"a": 4.301, "b": 5.913, "c": 10.816}, "sites": [["K", "2a", 0, 0, 0], ["Na", "4j", 0.5, 0, 0.2775], ["Pu", "2c", 0.5, 0.5, 0], ["O", "2d", 0.5, 0, 0.5], ["O", "8l", 0, 0.2262, 0.3728]], "relaxed_in": "r²SCAN", "starting_structure": "a calculated one from the Alexandria database"}, "values": {"refractive_index_at_long_wavelengths": 1.94, "electronic_permittivity": 3.78, "refractive_index_at_589_nm": 2.03, "refractive_index_at_589_nm_by_polarisation": {"along a": 2.03, "along b": 2.03, "along c": 2.04}, "birefringence_at_long_wavelengths": 0.039, "birefringence_at_589_nm": 0.01, "abbe_number": 13, "onset_of_direct_absorption_at_1_per_μm_eV": 3.48, "onset_above_band_gap_eV": 0.18, "onset_of_direct_absorption_at_10_per_μm_eV": 3.62, "direct_absorption_at_589_nm_per_μm": 0, "efficiency_of_an_ideal_solar_cell_0.5_μm_thick_by_direct_absorption_percent": 1.4}, "ground_state": {"method": "r²SCAN", "program": "dft", "energy_above_hull_meV_per_atom": 23, "magnetic_order": "antiferromagnetic"}, "notes_on_the_results": {"notes": ["Every transition is moved up by 1.34 eV, which makes the least direct gap 3.35 eV, as in HSE06. The band gap in HSE06 is 3.30 eV, and without phonons nothing is absorbed between the two.", "The transition across r²SCAN's least direct gap is forbidden or nearly so: its Kane energy 2|p|²/m is under 0.01 eV. No transition at that point up to 3.0 eV higher has a mean Kane energy of 1 eV.", "Some polarisation reaches 1 per μm at 3.46 eV, and at 3.56 eV all of them do, a spread of 0.10 eV. By axis, it is first reached at 3.46 eV along a, 3.46 eV along b and 3.56 eV along c.", "Up to 10 eV, the mean ε₂, smoothed by 0.1 eV, has peaks of 5.0 at 3.9 eV, 2.7 at 5.7 eV, 6.0 at 7.5 eV and 3.6 at 8.3 eV.", "The remaining notes are on the crystal's structure and ground state.", "The ground state's moments on plutonium are the spins alone, without the orbital moments that spin–orbit coupling brings. The real moments on plutonium, and their order, may be quite different, or they may vanish."]}, "run_times": {"this_property": ["HSE06 single point with band energies, 2 runs (18 atoms, 24 k-points, bands at 4 k-points, spin-polarised): 3.0 to 5.1 min each on 16 vCPUs (Intel Xeon).", "PBEsol+U single point, 2 runs (18 atoms, 12 k-points, spin-polarised): 9 to 13 s each on 4 vCPUs (Intel Xeon).", "PBEsol+U search for the lowest filling of the orbitals (18 atoms, 12 k-points, spin-polarised, light settings): 12 s on 4 vCPUs (Intel Xeon).", "r²SCAN single point with independent-particle optics, 2 runs (18 atoms, 216 k-points, spin-polarised): 83 s (1 k-point for the optics, 51 empty bands) and 14 min (82 empty bands, k·p interpolation between the k-points) on 16 vCPUs (Intel Xeon).", "Together these used 6.4 vCPU-hours."]}}